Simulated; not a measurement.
{"formula": "K2Mn3Br2Cl6", "space_group": "R-3m", "property": "altermagnetism and spin splitting", "method": {"name": "r²SCAN+U+rVV10 (U = 1.7 eV on Mn)", "program": "dft", "known_error": "Its classing of a given order agreed with a second analysis for all 137 antiferromagnets in our tests, so it is as sure as the calculated order and structure."}, "notes": ["These values belong to the calculated collinear order, which may well not be the real one, and another order would have others.", "The remaining notes are on the crystal's structure and ground state.", "In our tests on five chlorides and bromides, the gap in r²SCAN with a U was up to 1.5 eV too narrow.", "r²SCAN+U+rVV10 can choose the wrong magnetic order, or give one to a crystal that really has none."], "caution": "The crystal's structure or ground state is in some doubt; see the notes after the results.", "values": {"is_altermagnet": false, "largest_spin_moment_within_a_sphere_μB": 4.5}, "structure": {"cell": {"a": 7.633, "c": 21.09}, "sites": [["K", "6c", 0, 0, 0.3426], ["Mn", "9d", 0.5, 0, 0.5], ["Br", "6c", 0, 0, 0.0898], ["Cl", "18h", 0.1557, 0.8443, 0.2315]], "relaxed_in": "r²SCAN+U+rVV10 (U = 1.7 eV on Mn)", "starting_structure": "a calculated one, made by putting other elements into a structure from the Materials Project or the Crystallography Open Database and relaxing it with the learned potential PET-OMat"}, "ground_state": {"method": "r²SCAN+U+rVV10", "program": "dft", "energy_above_hull_meV_per_atom": 22, "magnetic_order": "antiferromagnetic", "kind_of_order_is_decided_in_this_method": false}, "notes_on_the_results": {"notes": ["In the calculated order, spins are parallel out to 6.61 Å, and opposed in all of the Mn–Mn pairs at 7.37 Å and in none at 7.63 Å. The real crystal's pattern can be another.", "It isn't an altermagnet, since a translation takes one spin's atoms to the other's, which makes the two spins' bands the same at every k-point. None of the orders that were searched is one.", "The remaining notes are on the crystal's structure and ground state.", "The magnetic order is undecided, since the lowest states are too close to rank with confidence.", "The gap depends on the order: in r²SCAN+U+rVV10 and on the same k-points, another state, with a net moment of 15.0 μB per formula unit, has a gap that is 0.05 eV narrower."]}}